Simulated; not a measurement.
{"formula": "K2GeAs2", "space_group": "Ibam", "property": "point defect", "of": {"defect": "interstitial K"}, "method": {"name": "DD-RSH-CAM supercell at one k-point, with the atoms held where r²SCAN+rVV10 left them after a search in PBEsol, and corrected for its size", "program": "VASP 6.6.1, with our DFT code for the band gap and the permittivities, and pydefect 0.10.1 for the correction"}, "notes": ["Charges from +1 to −1 were calculated, in a supercell of 50 atoms whose images lie 12.3 Å apart. There, at one mean-value k-point, away from Γ, VASP relaxed six defect structures with PBEsol, and then, with r²SCAN+rVV10, the best at each charge that the defect held. A relaxation stops, often at its first step in the second functional, once it is predicted to gain under 4 meV more in the first or 8 meV in the second, and that gain is counted. One that runs out of steps may have up to 50 meV left. The size correction (after Kumagai and Oba) uses a static permittivity of 7.2 to 16.5 by axis.", "Only its likeliest places were calculated, so a lower one may have been missed."], "caution": "Some of these results are doubtful; see the notes after them.", "structure": {"cell": {"a": 6.957, "b": 13.291, "c": 6.528}, "sites": [["K", "8j", 0.1662, 0.3575, 0], ["Ge", "4a", 0, 0, 0.25], ["As", "8j", 0.1736, 0.1039, 0]], "relaxed_in": "r²SCAN+rVV10", "starting_structure": "a measured one from the Crystallography Open Database"}, "values": {"stable_charges": null, "transition_levels": null}, "ground_state": {"method": "r²SCAN+rVV10", "program": "our DFT code", "energy_above_hull_meV_per_atom": 0, "magnetic_order": "none"}, "notes_on_the_results": {"notes": ["VASP then ran DD-RSH-CAM on two of the defect's structures and on the perfect cell, with the atoms held. Those are the states that were stable in r²SCAN or might become so, and the hybrid hasn't tested any other charge. The valence-band top is the perfect cell's highest level, moved by r²SCAN's step from its k-point to the true top, and the gap of 2.0 eV is DD-RSH-CAM's by our DFT code. DD-RSH-CAM's share of exact exchange falls from 100% at short range to 16% at long range, which is the inverse of the crystal's electronic permittivity, and is half way between at 0.4 Å.", "Its levels in DD-RSH-CAM aren't settled, since at a charge of 0 a carrier has a wide orbital, which in so small a cell gains up to 0.3 eV too much by exchange with itself.", "Counting from the valence-band top, the study from r²SCAN+rVV10's energies, in HSE06's gap of 1.6 eV, has (+1/0) shallow, about 0.16 eV from the conduction-band bottom by a hydrogen-like model.", "These further numbers aren't settled. By DD-RSH-CAM's own states, at +1 and 0, (+1/0) lies 0.23 eV below the conduction-band bottom. The energy of so spread an electron depends on the cell. At its one k-point, the perfect crystal's lowest empty level lies 0.09 eV above the conduction-band bottom, and the electron gains up to 0.26 eV by exchange with itself.", "The remaining notes are on the crystal's structure and ground state.", "At its size, the gap in r²SCAN+rVV10 is typically 20 to 40% too narrow, by our tests, and can be under half the real one."], "on_the_method": {"known_error": "This sort of defect wasn't checked systematically, but donors' levels deeper than 0.1 eV were 0.4 eV from measured ones on average, and anion vacancies' 0.2 eV."}}, "run_times": {"this_property": ["Our DFT code, r²SCAN DFPT permittivity and Born charges with their ground state (10 atoms, 75 k-points, further k-points of its own for the field's response): 34 s on 4 vCPUs (Intel Xeon 6975P-C).", "Our DFT code, RPA@r²SCAN dielectric matrix at one q-point with its ground state (10 atoms, 4 k-points, 1,259 empty bands, 150 eV screening cutoff): 27 s on 16 vCPUs (AMD EPYC).", "Our DFT code, DD-RSH-CAM single point (10 atoms, 48 k-points): 37 min on 16 vCPUs (Intel Xeon).", "Our DFT code, DD-RSH-CAM's screened stand-in single point with band energies (10 atoms, 48 k-points, bands at 2 k-points): 28 min on 16 vCPUs (Intel Xeon).", "Our DFT code, r²SCAN single point, 2 runs (10 atoms): 6 s (32 k-points) and 16 s (128 k-points) on 4 vCPUs (AMD EPYC).", "Our DFT code, r²SCAN single point with band energies, 3 runs (10 atoms, 32 k-points): from 12 s (bands at 17 k-points) to 22 s (bands at 61 k-points) on 4 vCPUs (AMD EPYC), summing to 46 s.", "Our DFT code, HSE06 single point with band energies (10 atoms, 48 k-points, bands at 2 k-points): 22 min on 16 vCPUs (Intel Xeon).", "Our DFT code, r²SCAN single point with band energies (10 atoms, 75 k-points, bands at 4 k-points): 14 s on 4 vCPUs (Intel Xeon).", "Our DFT code, r²SCAN DFPT Γ-point phonons, permittivity and Born charges with their ground state (10 atoms, 75 k-points, further k-points of its own for the field's response): 53 s on 16 vCPUs (Intel Xeon).", "pydefect, finite-size charge corrections, 7 runs: 2 to 3 s each on 4 vCPUs, summing to 16 s.", "Its runs, timed or not, include those on the perfect crystal, and the semilocal search for the defect's structures."]}}